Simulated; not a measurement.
{"material": "ZrO2 with Sr on 3.12% of the cation sites and Nb on 6.25% of the cation sites, stress-free", "series": ["Fluorite oxides with 1 Sr on cation sites and 2 Nb on cation sites, in a cell of 32 formula units, stress-free: the host changes", "ZrO2 with 1 X on cation sites and 2 Nb on cation sites, in a cell of 32 formula units, stress-free: the element X changes", "ZrO2 with n Sr on cation sites and 2n Nb on cation sites, in a cell of 32 formula units, stress-free: the number n changes"], "method": "Plane-wave PAW DFT in our DFT code, with static nuclei, in a neutral periodic cell of 32 formula units, Zr29Nb2SrO64. Structures were searched with the learned potential PET-MAD, which also proposed the steps, and relaxed on r²SCAN+rVV10's forces at the k-point (¼, ¼, ¼). Values in r²SCAN, PBEsol and LDA are each relaxed again in that functional, on its own lattice, and HSE06's are single points on the r²SCAN+rVV10 structures. Energies, gaps and charges are taken on four k-points that include Γ, after a search for lower electronic states, which also tries spin in the main method, and in the others if the gap is narrow. A gap is between the last filled and the first empty level there, a defect's included. The smooth cutoff is centred at 570 eV, or 510 eV in HSE06. The cell's edges are free and its angles held, but for the monoclinic phase's own. The polar phase's long axis is a, its polar and spacer layers alternate along b, and its polar axis is c. Space groups are those of the pure oxides. Each phase was tested for a plateau by relaxing its atoms further, towards 0.001 eV/Å, and then its cell if they moved, and any fall of over 0.5 meV per formula unit was kept. The cations are in one fixed quasi-random arrangement. Coordinations are Hoppe's effective ones, with their weighted bond lengths. The search for the tetragonal phase leans against forms in which Hf and Zr lose their eighth bond, and of two searches for a sevenfold phase, one that keeps it whole is preferred to one that half collapses. Two cells' levels are lined up by the mean electrostatic potential at their O atoms. There is no vibrational, surface or interface energy.", "known_errors": ["The checks against measurements give mean differences, for r²SCAN+rVV10 unless another method is named. Our marks were set beforehand. A value's is in brackets, and changes between compositions or stresses have to be within 50% of their size, with 80% going the right way.", "The polar phase's lattice constants, against measured ones of HfO2 with Ce, Y or Zr and of ZrO2: 0.6% off on 16 values (mark 1%). This met our marks.", "The HSE06 gap, against a film of Hf0.5Zr0.5O2: 6% too high on 1 value (mark 10%). This met our marks.", "The tetragonal phase's energy over the monoclinic's at 0 K, against the heats of that change in hot HfO2 and ZrO2: 28% too high on 2 values (mark 30%); the change is 98% off. This missed our marks.", "Whether the dopants with which one lab found a high remanent polarisation (Y, La, Sr, Ba, Nd, Sm and Er) favour polar over monoclinic HfO2, at 6.25%, more than those with a low one (Al, Ga, In, Mg, Co and Ni): 42 of 42 pairs go the right way. This met our marks. The order within either group wasn't tested.", "Which way HfO2's phases move with more Y, Sr, Ba, Mg or Ce, against experiment: 5 of 6 go the right way. This met our marks. The wrong one is Mg's.", "Other dopants weren't checked, nor the effects of vacancies or strain.", "VASP's r²SCAN+rVV10 differs by 6% on 23 energies (of 36 meV per formula unit on average).", "In undoped crystals, on 33 energies (of 47 meV per formula unit on average), the differences from the RPA are 6% for r²SCAN+rVV10, 33% for r²SCAN, 13% for PBEsol, 35% for LDA and 50% for HSE06.", "A doped cell's stress-free phases are searched twice, the second time harder. So a lower form may remain.", "Another quasi-random arrangement of the dopants changed 84 energies between phases by 24% on average, and 28 meV per formula unit at most."], "energy_over_the_polar_phase_meV_per_formula_unit": {"monoclinic (P2₁/c)": {"r²SCAN+rVV10": -28.4, "r²SCAN": -43.3, "PBEsol": -46.3, "LDA": -33.9, "HSE06": -54.3, "methods_agree_on_the_sign": "yes"}, "antipolar orthorhombic (Pbca)": {"r²SCAN+rVV10": -14.7, "r²SCAN": -10.3, "PBEsol": -11.9, "LDA": -14.3, "HSE06": -7.6, "methods_agree_on_the_sign": "yes"}, "tetragonal (P4₂/nmc)": {"r²SCAN+rVV10": 13.6, "r²SCAN": 16.4, "PBEsol": 5.3, "LDA": -7.6, "HSE06": 17.1, "methods_agree_on_the_sign": "no"}}, "lowest_of_these": {"r²SCAN+rVV10": "monoclinic", "r²SCAN": "monoclinic", "PBEsol": "monoclinic", "LDA": "monoclinic", "HSE06": "monoclinic"}, "r²SCAN+rVV10_over_the_polar_phase_in_two_other_quasi_random_arrangements_searched_once_meV_per_formula_unit": [{"monoclinic": -28.2, "antipolar": -13.7, "tetragonal": 4.2}, {"monoclinic": -31.2, "antipolar": -11.2, "tetragonal": 11.7}], "changes": {"from": "ZrO2, stress-free", "the monoclinic (P2₁/c) phase's energy over the polar phase's, in meV per formula unit": {"r²SCAN+rVV10": 5.8, "r²SCAN": 7.1, "PBEsol": 6.4, "LDA": 5.6, "HSE06": 8.4, "methods_agree_on_the_sign": "yes"}, "the antipolar orthorhombic (Pbca) phase's energy over the polar phase's, in meV per formula unit": {"r²SCAN+rVV10": -0.9, "r²SCAN": -0.3, "PBEsol": -0.7, "LDA": -1.1, "HSE06": -0.2, "methods_agree_on_the_sign": "too close to tell"}, "the tetragonal (P4₂/nmc) phase's energy over the polar phase's, in meV per formula unit": {"r²SCAN+rVV10": -13.2, "r²SCAN": -14.0, "PBEsol": -20.7, "LDA": -17.7, "HSE06": -14.6, "methods_agree_on_the_sign": "yes"}, "the polar phase's gap, in eV": {"r²SCAN+rVV10": -0.87, "r²SCAN": -0.86, "PBEsol": -0.76, "LDA": -0.78, "HSE06": -0.9, "methods_agree_on_the_sign": "yes"}, "the polar phase's last filled and first empty levels, in eV": {"HSE06": [0.06, -0.84]}}, "phases": {"polar orthorhombic (Pca2₁)": {"search": "PET-MAD relaxed 51 starts, of which 51 kept this phase, and r²SCAN+rVV10 refined 2.", "r²SCAN+rVV10": {"a_b_c_A": [5.279, 5.066, 5.092], "volume_per_cation_site_A3": 34.04, "by_element": {"Nb": {"coordination": 6.5, "bond_A": 2.047, "bader_charge_e": 2.88}, "Zr": {"coordination": 6.7, "bond_A": 2.145, "bader_charge_e": 2.69}, "Sr": {"coordination": 6.9, "bond_A": 2.388, "bader_charge_e": 1.59}, "O": {"coordination": 3.3, "bond_A": 2.138, "bader_charge_e": -1.33}}, "mean_anion_shifts_from_fluorite_A": {"tetragonal_along_a": 0.359, "polar_along_c": 0.289, "antipolar_along_c": 0.282}, "rms_shift_from_the_pure_phase_A": 0.09}, "r²SCAN": {"a_b_c_A": [5.296, 5.078, 5.107]}, "PBEsol": {"a_b_c_A": [5.265, 5.056, 5.08]}, "LDA": {"a_b_c_A": [5.22, 5.021, 5.039]}, "gap_eV": {"r²SCAN+rVV10": 3.53, "r²SCAN": 3.54, "PBEsol": 3.11, "LDA": 3.12, "HSE06": 4.62}}, "monoclinic (P2₁/c)": {"search": "PET-MAD relaxed 51 starts, of which 51 kept this phase, and r²SCAN+rVV10 refined 2.", "r²SCAN+rVV10": {"a_b_c_A": [5.284, 5.13, 5.24], "angles_deg": [90.0, 90.0, 99.0], "volume_per_cation_site_A3": 35.07, "by_element": {"Nb": {"coordination": 6.6, "bond_A": 2.048, "bader_charge_e": 2.88}, "Zr": {"coordination": 6.7, "bond_A": 2.142, "bader_charge_e": 2.68}, "Sr": {"coordination": 6.8, "bond_A": 2.377, "bader_charge_e": 1.58}, "O": {"coordination": 3.4, "bond_A": 2.137, "bader_charge_e": -1.33}}}, "r²SCAN": {"a_b_c_A": [5.33, 5.157, 5.233], "angles_deg": [90.0, 90.0, 99.3]}, "PBEsol": {"a_b_c_A": [5.294, 5.132, 5.218], "angles_deg": [90.0, 90.0, 99.5]}, "LDA": {"a_b_c_A": [5.235, 5.087, 5.188], "angles_deg": [90.0, 90.0, 99.3]}, "gap_eV": {"r²SCAN+rVV10": 3.55, "r²SCAN": 3.52, "PBEsol": 3.1, "LDA": 3.14, "HSE06": 4.63}, "last_filled_and_first_empty_levels'_shifts_from_the_polar_phase_eV": {"HSE06": [-0.03, -0.02]}}, "antipolar orthorhombic (Pbca)": {"search": "PET-MAD relaxed 51 starts, of which 51 kept this phase, and r²SCAN+rVV10 refined 2.", "r²SCAN+rVV10": {"a_b_c_A": [5.264, 5.037, 5.092], "volume_per_cation_site_A3": 33.76, "by_element": {"Nb": {"coordination": 6.6, "bond_A": 2.049, "bader_charge_e": 2.88}, "Zr": {"coordination": 6.8, "bond_A": 2.149, "bader_charge_e": 2.69}, "Sr": {"coordination": 6.9, "bond_A": 2.392, "bader_charge_e": 1.59}, "O": {"coordination": 3.4, "bond_A": 2.14, "bader_charge_e": -1.33}}}, "r²SCAN": {"a_b_c_A": [5.274, 5.051, 5.108]}, "PBEsol": {"a_b_c_A": [5.252, 5.027, 5.081]}, "LDA": {"a_b_c_A": [5.215, 4.991, 5.038]}, "gap_eV": {"r²SCAN+rVV10": 3.53, "r²SCAN": 3.52, "PBEsol": 3.11, "LDA": 3.12, "HSE06": 4.62}, "last_filled_and_first_empty_levels'_shifts_from_the_polar_phase_eV": {"HSE06": [-0.02, -0.01]}}, "tetragonal (P4₂/nmc)": {"search": "PET-MAD relaxed 51 starts, of which 51 kept this phase, and r²SCAN+rVV10 refined 2.", "r²SCAN+rVV10": {"a_b_c_A": [5.198, 5.107, 5.087], "volume_per_cation_site_A3": 33.76, "by_element": {"Nb": {"coordination": 4.4, "bond_A": 1.924, "bader_charge_e": 2.83}, "Zr": {"coordination": 6.8, "bond_A": 2.157, "bader_charge_e": 2.7}, "Sr": {"coordination": 7.9, "bond_A": 2.421, "bader_charge_e": 1.59}, "O": {"coordination": 3.2, "bond_A": 2.144, "bader_charge_e": -1.34}}, "rms_shift_from_the_pure_phase_A": 0.14, "share_of_Hf_and_Zr_with_eight_bonds_of_those_that_vacancies_allow": 0.97}, "r²SCAN": {"a_b_c_A": [5.241, 5.112, 5.097]}, "PBEsol": {"a_b_c_A": [5.085, 5.183, 5.085]}, "LDA": {"a_b_c_A": [5.05, 5.112, 5.049]}, "gap_eV": {"r²SCAN+rVV10": 3.86, "r²SCAN": 3.83, "PBEsol": 3.45, "LDA": 3.47, "HSE06": 4.98}, "last_filled_and_first_empty_levels'_shifts_from_the_polar_phase_eV": {"HSE06": [-0.15, 0.21]}}, "non-polar orthorhombic (Pbcn)": {"search": "PET-MAD relaxed 51 starts, of which 49 kept this phase, and r²SCAN+rVV10 refined 2.", "not_found": "In r²SCAN+rVV10 it relaxed to a structure nearer to the tetragonal phase. It ended 0.14 Å rms from the pure tetragonal phase, with 0 atoms over 0.7 Å from its sites, and 9% of the way to the polar phase. That end lies at +13.6 meV per formula unit from the polar phase."}}, "r²SCAN+rVV10_structure_of_the_polar_phase": {"cell_A": [[10.558, 0.0, 0.0], [0.0, 10.133, 0.0], [0.0, 0.0, 10.183]], "fractional_positions": {"Nb": "0.0167 0.0077 0.0015; 0.5153 0.5129 0.4972", "Zr": "0.0148 0.0102 0.4998; 0.9839 0.2409 0.2480; 0.9808 0.2438 0.7521; 0.0151 0.5094 0.9998; 0.0151 0.5105 0.5020; 0.9857 0.7392 0.2486; 0.9871 0.7407 0.7485; 0.2366 0.0100 0.2507; 0.2339 0.0069 0.7515; 0.2672 0.2409 0.0002; 0.2637 0.2417 0.5058; 0.2327 0.5067 0.7497; 0.2636 0.7392 0.0033; 0.2645 0.7434 0.4990; 0.5160 0.0060 0.9958; 0.5149 0.0117 0.5001; 0.4864 0.2362 0.2432; 0.4846 0.2438 0.7498; 0.5145 0.5094 0.0001; 0.4858 0.7447 0.2515; 0.4829 0.7412 0.7504; 0.7351 0.0064 0.2501; 0.7341 0.0085 0.7486; 0.7640 0.2419 0.9980; 0.7651 0.2424 0.4985; 0.7356 0.5056 0.2502; 0.7337 0.5104 0.7493; 0.7628 0.7408 0.0038; 0.7672 0.7437 0.4997", "Sr": "0.2408 0.5034 0.2531", "O": "0.1339 0.1383 0.1222; 0.1157 0.1475 0.3761; 0.1333 0.1454 0.6299; 0.1066 0.1357 0.8797; 0.0532 0.4003 0.1678; 0.1779 0.4085 0.4626; 0.0580 0.4154 0.6923; 0.1827 0.4081 0.9308; 0.1197 0.6571 0.1175; 0.1106 0.6538 0.3846; 0.1345 0.6460 0.6284; 0.1162 0.6451 0.8737; 0.0614 0.9163 0.1750; 0.1827 0.9141 0.4315; 0.0661 0.9103 0.6810; 0.1803 0.9138 0.9369; 0.3867 0.0895 0.1240; 0.3678 0.1149 0.3751; 0.3838 0.1055 0.6262; 0.3646 0.1072 0.8738; 0.3246 0.3148 0.1719; 0.4345 0.3563 0.4343; 0.3144 0.3355 0.6883; 0.4359 0.3404 0.9286; 0.3955 0.6210 0.1179; 0.3841 0.6140 0.3902; 0.3876 0.6013 0.6258; 0.3632 0.6054 0.8744; 0.3108 0.8367 0.1876; 0.4296 0.8503 0.4278; 0.3146 0.8389 0.6803; 0.4290 0.8427 0.9257; 0.6344 0.1408 0.1241; 0.6171 0.1457 0.3761; 0.6336 0.1456 0.6255; 0.6163 0.1433 0.8743; 0.5645 0.4104 0.1805; 0.6773 0.4151 0.4366; 0.5617 0.4147 0.6728; 0.6824 0.4096 0.9260; 0.6383 0.6420 0.1276; 0.6159 0.6406 0.3781; 0.6321 0.6437 0.6229; 0.6138 0.6444 0.8756; 0.5696 0.9066 0.1755; 0.6804 0.9081 0.4270; 0.5664 0.9093 0.6793; 0.6847 0.9071 0.9275; 0.8884 0.1015 0.1196; 0.8647 0.1058 0.3743; 0.8824 0.1087 0.6247; 0.8665 0.1024 0.8773; 0.8079 0.3320 0.1826; 0.9280 0.3442 0.4267; 0.8123 0.3411 0.6796; 0.9273 0.3412 0.9280; 0.8804 0.6017 0.1263; 0.8645 0.6088 0.3752; 0.8829 0.6081 0.6264; 0.8645 0.6142 0.8757; 0.8167 0.8390 0.1812; 0.9309 0.8452 0.4305; 0.8176 0.8412 0.6810; 0.9386 0.8516 0.9365"}}, "run_times": ["one phase's search with PET-MAD, and its r²SCAN+rVV10 relaxations in our DFT code, 20 runs (96 atoms): 126 to 506 s each on 8 vCPUs (AMD EPYC, AMD EPYC 9755, Intel Xeon).", "tighter r²SCAN+rVV10 relaxations of the phases in our DFT code, 12 runs (96 atoms): 43 to 82 s each on 8 vCPUs (AMD EPYC 9755).", "r²SCAN+rVV10 single points in our DFT code, with a search for lower electronic states and Bader charges (96 atoms): 981 s on 8 vCPUs (AMD EPYC).", "the phases, bands and saddle relaxed again in r²SCAN, in our DFT code, with steps from PET-MAD (96 atoms): 1,069 s on 8 vCPUs (AMD EPYC).", "tighter r²SCAN relaxations of the phases in our DFT code (96 atoms): 223 s on 8 vCPUs (AMD EPYC 9755).", "r²SCAN single points in our DFT code, with a search for lower electronic states (96 atoms): 844 s on 8 vCPUs (AMD EPYC 9755).", "the phases, bands and saddle relaxed again in PBEsol, in our DFT code, with steps from PET-MAD (96 atoms): 820 s on 8 vCPUs (AMD EPYC).", "tighter PBEsol relaxations of the phases in our DFT code (96 atoms): 113 s on 8 vCPUs (AMD EPYC).", "PBEsol single points in our DFT code, with a search for lower electronic states (96 atoms): 163 s on 8 vCPUs (AMD EPYC 9755).", "the phases, bands and saddle relaxed again in LDA, in our DFT code, with steps from PET-MAD (96 atoms): 1,258 s on 8 vCPUs (AMD EPYC).", "tighter LDA relaxations of the phases in our DFT code (96 atoms): 161 s on 8 vCPUs (AMD EPYC 9755).", "LDA single points in our DFT code, with a search for lower electronic states (96 atoms): 199 s on 8 vCPUs (AMD EPYC 9755).", "HSE06 single points in our DFT code, with a search for lower electronic states (96 atoms): 57 s on one H100.", "r²SCAN+rVV10 single points in our DFT code, with a search for lower electronic states, 2 runs (96 atoms): 184 to 198 s each on 8 vCPUs (AMD EPYC 9755)."]}